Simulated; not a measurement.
{"series": "Responses to fields and strains: ZnO with 12 Li on cation sites and 12 X on cation sites, in a cell of 48 formula units, stress-free", "what_changes": "the element X", "about": "These values are gathered from the members' own records, and the series may have further members that aren't given here. A pair of members is compared in the methods that have both. The methods disagree on it if two put it in opposite orders, each by more than any stated margin, and it's otherwise too close to tell if one is within that margin. Signs are counted likewise. A percentage is null where the mean size is within the margin. Agreement between methods doesn't show that they're right.", "quantities": [{"quantity": "the wurtzite phase's static permittivity along c", "methods_and_checks": ["DFT, for one domain at 0 K, from structures that the learned potential PET-MAD proposed. Each functional has its own relaxations. Against measurements, the static permittivity of stress-free cells in r²SCAN+rVV10 had errors of +12 to +18% (2 values) in ZnO and its alloys."], "members": [{"member": "B", "r²SCAN+rVV10": 11.02, "r²SCAN": 11.8, "PBEsol": 11.35, "LDA": 10.85, "HSE06": 10.07}, {"member": "Al", "r²SCAN+rVV10": 8.71, "r²SCAN": 8.8, "PBEsol": 9.45, "LDA": 8.99, "HSE06": 8.69}, {"member": "Ga", "r²SCAN+rVV10": 9.31, "r²SCAN": 9.39, "PBEsol": 10.26, "LDA": 9.74, "HSE06": 9.09}, {"member": "In", "note": "Its own record lists a doubt. In PBEsol and LDA the wurtzite phase's gap is under 0.6 eV, where a functional's error in the gap can weigh heavily on the responses.", "r²SCAN+rVV10": 13.48, "r²SCAN": 13.57, "PBEsol": 15.05, "LDA": 14.3, "HSE06": 13.65}, {"member": "Sc", "r²SCAN+rVV10": 18.64, "r²SCAN": 15.95, "PBEsol": 16.85, "LDA": 16.34, "HSE06": 15.41}, {"member": "Y", "note": "No value in r²SCAN+rVV10. It had 1 of its 24 columns turn over."}], "agreement": {"margin": 0.05, "all methods": {"on_each_member's_sign": {"agree": 5, "disagree": 0}, "on_each_pair's_order": {"agree": 10, "disagree": 0}}, "r²SCAN against r²SCAN+rVV10": {"on_each_member's_sign": {"agree": 5, "disagree": 0}, "on_each_pair's_order": {"agree": 10, "disagree": 0}, "mean_difference": -0.33, "mean_absolute_difference_as_percent_of_the_mean_size": 6.1, "mean_absolute_difference_in_changes_between_members_as_percent_of_their_mean_size": 28.9}, "PBEsol against r²SCAN+rVV10": {"on_each_member's_sign": {"agree": 5, "disagree": 0}, "on_each_pair's_order": {"agree": 10, "disagree": 0}, "mean_difference": 0.36, "mean_absolute_difference_as_percent_of_the_mean_size": 8.8, "mean_absolute_difference_in_changes_between_members_as_percent_of_their_mean_size": 30.5}, "LDA against r²SCAN+rVV10": {"on_each_member's_sign": {"agree": 5, "disagree": 0}, "on_each_pair's_order": {"agree": 10, "disagree": 0}, "mean_difference": -0.188, "mean_absolute_difference_as_percent_of_the_mean_size": 6.5, "mean_absolute_difference_in_changes_between_members_as_percent_of_their_mean_size": 28.5}, "HSE06 against r²SCAN+rVV10": {"on_each_member's_sign": {"agree": 5, "disagree": 0}, "on_each_pair's_order": {"agree": 10, "disagree": 0}, "mean_difference": -0.85, "mean_absolute_difference_as_percent_of_the_mean_size": 7.5, "mean_absolute_difference_in_changes_between_members_as_percent_of_their_mean_size": 32.2}}}, {"quantity": "the wurtzite phase's e33, in C/m²", "methods_and_checks": ["DFT, for one domain at 0 K, from structures that the learned potential PET-MAD proposed. Each functional has its own relaxations. Against measurements, the constants e of stress-free cells in r²SCAN+rVV10 had errors of +9 to +43% (3 values) in ZnO and its alloys."], "members": [{"member": "B", "r²SCAN+rVV10": 1.02, "r²SCAN": 0.97, "PBEsol": 0.83, "LDA": 0.71, "HSE06": 0.63}, {"member": "Al", "r²SCAN+rVV10": 1.34, "r²SCAN": 1.27, "PBEsol": 1.29, "LDA": 1.38, "HSE06": 1.19}, {"member": "Ga", "r²SCAN+rVV10": 1.31, "r²SCAN": 1.23, "PBEsol": 1.21, "LDA": 1.32, "HSE06": 1.13}, {"member": "In", "note": "Its own record lists a doubt. In PBEsol and LDA the wurtzite phase's gap is under 0.6 eV, where a functional's error in the gap can weigh heavily on the responses.", "r²SCAN+rVV10": 1.95, "r²SCAN": 1.84, "PBEsol": 1.74, "LDA": 1.79, "HSE06": 1.83}, {"member": "Sc", "r²SCAN+rVV10": 3.37, "r²SCAN": 2.75, "PBEsol": 2.71, "LDA": 2.92, "HSE06": 2.61}, {"member": "Y", "note": "No value in r²SCAN+rVV10. It had 1 of its 24 columns turn over."}], "agreement": {"margin": 0.015, "all methods": {"on_each_member's_sign": {"agree": 5, "disagree": 0}, "on_each_pair's_order": {"agree": 10, "disagree": 0}}, "r²SCAN against r²SCAN+rVV10": {"on_each_member's_sign": {"agree": 5, "disagree": 0}, "on_each_pair's_order": {"agree": 10, "disagree": 0}, "mean_difference": -0.186, "mean_absolute_difference_as_percent_of_the_mean_size": 10.3, "mean_absolute_difference_in_changes_between_members_as_percent_of_their_mean_size": 22.1}, "PBEsol against r²SCAN+rVV10": {"on_each_member's_sign": {"agree": 5, "disagree": 0}, "on_each_pair's_order": {"agree": 10, "disagree": 0}, "mean_difference": -0.242, "mean_absolute_difference_as_percent_of_the_mean_size": 13.5, "mean_absolute_difference_in_changes_between_members_as_percent_of_their_mean_size": 24.9}, "LDA against r²SCAN+rVV10": {"on_each_member's_sign": {"agree": 5, "disagree": 0}, "on_each_pair's_order": {"agree": 10, "disagree": 0}, "mean_difference": -0.174, "mean_absolute_difference_as_percent_of_the_mean_size": 10.8, "mean_absolute_difference_in_changes_between_members_as_percent_of_their_mean_size": 24.3}, "HSE06 against r²SCAN+rVV10": {"on_each_member's_sign": {"agree": 5, "disagree": 0}, "on_each_pair's_order": {"agree": 10, "disagree": 0}, "mean_difference": -0.32, "mean_absolute_difference_as_percent_of_the_mean_size": 17.8, "mean_absolute_difference_in_changes_between_members_as_percent_of_their_mean_size": 28.5}}}, {"quantity": "the wurtzite phase's d33 with its plane clamped, in pm/V", "methods_and_checks": ["DFT, for one domain at 0 K, from structures that the learned potential PET-MAD proposed. Each functional has its own relaxations. Against measurements, the constants d of stress-free cells in r²SCAN+rVV10 had errors of +71 to +122% (2 values) in ZnO and its alloys."], "members": [{"member": "B", "r²SCAN+rVV10": 8.62, "r²SCAN": 8.13, "PBEsol": 7.16, "LDA": 6.06, "HSE06": 5.46}, {"member": "Al", "r²SCAN+rVV10": 7.47, "r²SCAN": 7.11, "PBEsol": 7.57, "LDA": 7.5, "HSE06": 6.8}, {"member": "Ga", "r²SCAN+rVV10": 7.44, "r²SCAN": 7.02, "PBEsol": 7.22, "LDA": 7.19, "HSE06": 6.53}, {"member": "In", "note": "Its own record lists a doubt. In PBEsol and LDA the wurtzite phase's gap is under 0.6 eV, where a functional's error in the gap can weigh heavily on the responses.", "r²SCAN+rVV10": 19.84, "r²SCAN": 17.89, "PBEsol": 16.77, "LDA": 16.52, "HSE06": 17.07}, {"member": "Sc", "note": "Its own record lists a doubt. The wurtzite phase's softest strain has a modulus of 2 GPa in r²SCAN+rVV10, 20 GPa in r²SCAN, 21 GPa in PBEsol, 16 GPa in LDA and 25 GPa in HSE06, so the constants d that involve it are uncertain.", "r²SCAN+rVV10": 39.01, "r²SCAN": 27.28, "PBEsol": 27.14, "LDA": 27.47, "HSE06": 26.06}, {"member": "Y", "note": "No value in r²SCAN+rVV10. It had 1 of its 24 columns turn over."}], "agreement": {"margin": 0.05, "all methods": {"on_each_member's_sign": {"agree": 5, "disagree": 0}, "on_each_pair's_order": {"agree": 7, "disagree": 2, "too_close_to_tell": 1}}, "r²SCAN against r²SCAN+rVV10": {"on_each_member's_sign": {"agree": 5, "disagree": 0}, "on_each_pair's_order": {"agree": 9, "disagree": 0, "too_close_to_tell": 1}, "mean_difference": -2.99, "mean_absolute_difference_as_percent_of_the_mean_size": 18.1, "mean_absolute_difference_in_changes_between_members_as_percent_of_their_mean_size": 32.1}, "PBEsol against r²SCAN+rVV10": {"on_each_member's_sign": {"agree": 5, "disagree": 0}, "on_each_pair's_order": {"agree": 7, "disagree": 2, "too_close_to_tell": 1}, "mean_difference": -3.3, "mean_absolute_difference_as_percent_of_the_mean_size": 20.3, "mean_absolute_difference_in_changes_between_members_as_percent_of_their_mean_size": 35.5}, "LDA against r²SCAN+rVV10": {"on_each_member's_sign": {"agree": 5, "disagree": 0}, "on_each_pair's_order": {"agree": 7, "disagree": 2, "too_close_to_tell": 1}, "mean_difference": -3.53, "mean_absolute_difference_as_percent_of_the_mean_size": 21.5, "mean_absolute_difference_in_changes_between_members_as_percent_of_their_mean_size": 34.7}, "HSE06 against r²SCAN+rVV10": {"on_each_member's_sign": {"agree": 5, "disagree": 0}, "on_each_pair's_order": {"agree": 7, "disagree": 2, "too_close_to_tell": 1}, "mean_difference": -4.09, "mean_absolute_difference_as_percent_of_the_mean_size": 24.8, "mean_absolute_difference_in_changes_between_members_as_percent_of_their_mean_size": 35.5}}}, {"quantity": "the wurtzite phase's thickness coupling kt², in %", "methods_and_checks": ["DFT, for one domain at 0 K, from structures that the learned potential PET-MAD proposed. Each functional has its own relaxations. This quantity wasn't checked against measurements in ZnO."], "members": [{"member": "B", "r²SCAN+rVV10": 8.3, "r²SCAN": 7.0, "PBEsol": 5.6, "LDA": 4.3, "HSE06": 3.7}, {"member": "Al", "r²SCAN+rVV10": 11.5, "r²SCAN": 10.4, "PBEsol": 10.4, "LDA": 11.5, "HSE06": 9.5}, {"member": "Ga", "r²SCAN+rVV10": 10.6, "r²SCAN": 9.4, "PBEsol": 8.8, "LDA": 9.9, "HSE06": 8.4}, {"member": "In", "note": "Its own record lists a doubt. In PBEsol and LDA the wurtzite phase's gap is under 0.6 eV, where a functional's error in the gap can weigh heavily on the responses.", "r²SCAN+rVV10": 24.5, "r²SCAN": 21.5, "PBEsol": 18.0, "LDA": 19.0, "HSE06": 20.5}, {"member": "Sc", "r²SCAN+rVV10": 44.3, "r²SCAN": 34.7, "PBEsol": 33.0, "LDA": 35.7, "HSE06": 33.2}, {"member": "Y", "note": "No value in r²SCAN+rVV10. It had 1 of its 24 columns turn over."}], "agreement": {"margin": 0.15, "all methods": {"on_each_member's_sign": {"agree": 5, "disagree": 0}, "on_each_pair's_order": {"agree": 10, "disagree": 0}}, "r²SCAN against r²SCAN+rVV10": {"on_each_member's_sign": {"agree": 5, "disagree": 0}, "on_each_pair's_order": {"agree": 10, "disagree": 0}, "mean_difference": -3.24, "mean_absolute_difference_as_percent_of_the_mean_size": 16.3, "mean_absolute_difference_in_changes_between_members_as_percent_of_their_mean_size": 21.9}, "PBEsol against r²SCAN+rVV10": {"on_each_member's_sign": {"agree": 5, "disagree": 0}, "on_each_pair's_order": {"agree": 10, "disagree": 0}, "mean_difference": -4.68, "mean_absolute_difference_as_percent_of_the_mean_size": 23.6, "mean_absolute_difference_in_changes_between_members_as_percent_of_their_mean_size": 29.2}, "LDA against r²SCAN+rVV10": {"on_each_member's_sign": {"agree": 5, "disagree": 0}, "on_each_pair's_order": {"agree": 10, "disagree": 0}, "mean_difference": -3.76, "mean_absolute_difference_as_percent_of_the_mean_size": 19.0, "mean_absolute_difference_in_changes_between_members_as_percent_of_their_mean_size": 25.6}, "HSE06 against r²SCAN+rVV10": {"on_each_member's_sign": {"agree": 5, "disagree": 0}, "on_each_pair's_order": {"agree": 10, "disagree": 0}, "mean_difference": -4.78, "mean_absolute_difference_as_percent_of_the_mean_size": 24.1, "mean_absolute_difference_in_changes_between_members_as_percent_of_their_mean_size": 24.0}}}, {"quantity": "the wurtzite phase's C33, in GPa", "methods_and_checks": ["DFT, for one domain at 0 K, from structures that the learned potential PET-MAD proposed. Each functional has its own relaxations. Against measurements, the stiffness of stress-free cells in r²SCAN+rVV10 had errors of −19 to +14% (5 values) in ZnO and its alloys."], "members": [{"member": "B", "r²SCAN+rVV10": 118.0, "r²SCAN": 120.0, "PBEsol": 115.0, "LDA": 117.0, "HSE06": 115.0}, {"member": "Al", "r²SCAN+rVV10": 180.0, "r²SCAN": 178.0, "PBEsol": 170.0, "LDA": 185.0, "HSE06": 175.0}, {"member": "Ga", "r²SCAN+rVV10": 176.0, "r²SCAN": 175.0, "PBEsol": 168.0, "LDA": 183.0, "HSE06": 173.0}, {"member": "In", "note": "Its own record lists a doubt. In PBEsol and LDA the wurtzite phase's gap is under 0.6 eV, where a functional's error in the gap can weigh heavily on the responses.", "r²SCAN+rVV10": 99.0, "r²SCAN": 103.0, "PBEsol": 104.0, "LDA": 109.0, "HSE06": 107.0}, {"member": "Sc", "r²SCAN+rVV10": 86.0, "r²SCAN": 101.0, "PBEsol": 100.0, "LDA": 106.0, "HSE06": 100.0}, {"member": "Y", "note": "No value in r²SCAN+rVV10. It had 1 of its 24 columns turn over."}], "agreement": {"margin": 1.5, "all methods": {"on_each_member's_sign": {"agree": 5, "disagree": 0}, "on_each_pair's_order": {"agree": 10, "disagree": 0}}, "r²SCAN against r²SCAN+rVV10": {"on_each_member's_sign": {"agree": 5, "disagree": 0}, "on_each_pair's_order": {"agree": 10, "disagree": 0}, "mean_difference": 3.6, "mean_absolute_difference_as_percent_of_the_mean_size": 3.6, "mean_absolute_difference_in_changes_between_members_as_percent_of_their_mean_size": 14.7}, "PBEsol against r²SCAN+rVV10": {"on_each_member's_sign": {"agree": 5, "disagree": 0}, "on_each_pair's_order": {"agree": 10, "disagree": 0}, "mean_difference": -0.4, "mean_absolute_difference_as_percent_of_the_mean_size": 6.1, "mean_absolute_difference_in_changes_between_members_as_percent_of_their_mean_size": 23.0}, "LDA against r²SCAN+rVV10": {"on_each_member's_sign": {"agree": 5, "disagree": 0}, "on_each_pair's_order": {"agree": 10, "disagree": 0}, "mean_difference": 8.2, "mean_absolute_difference_as_percent_of_the_mean_size": 6.5, "mean_absolute_difference_in_changes_between_members_as_percent_of_their_mean_size": 17.7}, "HSE06 against r²SCAN+rVV10": {"on_each_member's_sign": {"agree": 5, "disagree": 0}, "on_each_pair's_order": {"agree": 10, "disagree": 0}, "mean_difference": 2.2, "mean_absolute_difference_as_percent_of_the_mean_size": 5.0, "mean_absolute_difference_in_changes_between_members_as_percent_of_their_mean_size": 18.5}}}]}